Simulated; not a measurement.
{"formula": "Zr2V2GeSi", "space_group": "P4mm", "property": "plasma frequency and Fermi velocity", "method": {"name": "r²SCAN", "program": "The DFT code and BoltzTraP2 26.3.1", "known_error": "In our tests on 28 metals, its plasma frequencies missed the measured ones by 13% in the median and were mostly too high, most of all in the magnets Fe and FeSn, at 1.7 and 2.6 times the measured."}, "notes": ["BoltzTraP2 interpolated the bands from 670 irreducible k-points. The sums over the Fermi surface are at 300 K, without spin–orbit coupling. The plasma frequency is Drude's, unscreened. All electrons are taken to have one mean free path λ, which isn't calculated. Correlations that make electrons heavier are left out.", "These are the figures of the magnetic order that is given, and can change much with that order."], "caution": "The crystal's structure or ground state is in some doubt; see the notes after the results.", "structure": {"cell": {"a": 3.702, "c": 7.288}, "sites": [["Zr", "1a", 0, 0, 0], ["Zr", "1b", 0.5, 0.5, 0.2794], ["V", "2c", 0.5, 0, 0.6468], ["Ge", "1a", 0, 0, 0.3957], ["Si", "1b", 0.5, 0.5, 0.889]], "relaxed_in": "r²SCAN", "starting_structure": "a calculated one from the Open Quantum Materials Database"}, "values": {"plasma_frequency_eV": 3.2, "rms_fermi_velocity_1e5_m_per_s": 3.93, "resistivity_times_mean_free_path_1e-16_ohm_m2": 20.0, "lowest_plasma_frequency_eV": 2.07, "highest_plasma_frequency_eV": 3.64, "resistivity_times_mean_free_path_along_best_axis_1e-16_ohm_m2": 15.6, "resistivity_times_mean_free_path_along_worst_axis_1e-16_ohm_m2": 44.6}, "ground_state": {"method": "r²SCAN", "program": "dft", "energy_above_hull_meV_per_atom": 0, "magnetic_order": "antiferromagnetic", "kind_of_order_is_decided_in_this_method": false}, "notes_on_the_results": {"notes": ["The plasma frequency is 3.64 eV in the ab plane and 2.07 along c, with a root mean square of 3.20. On their own k-mesh, these sums have 0.42 states per eV and atom at the Fermi level.", "The resistivity times λ is 15.6 × 10⁻¹⁶ Ω m² in the ab plane and 44.6 along c, with a harmonic mean of 20.0.", "The remaining notes are on the crystal's structure and ground state.", "The magnetic order is undecided, since the lowest states are too close to rank with confidence. Only some starts reach its moments, and DFT often gives such a metal moments that the real one lacks, so this one's may not be real."]}, "run_times": {"this_property": ["r²SCAN single point with band energies, 7 runs (12 atoms, 484 k-points, spin-polarised): from 41 s (bands at 56 k-points) to 2.1 min (bands at 670 k-points) on 16 vCPUs (AMD EPYC), summing to 8.6 min.", "BoltzTraP2, band interpolation and Boltzmann transport, 4 runs (12 atoms, 18 bands): from 4 s (56 irreducible k-points) to 8 s (670 irreducible k-points) on 4 vCPUs (AMD EPYC), summing to 21 s.", "Together these used 2.3 vCPU-hours."]}}